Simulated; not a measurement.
{"formula": "RbGa7", "space_group": "R-3m", "property": "relaxed structure and formation energy", "method": {"name": "r²SCAN", "program": "dft", "known_error": "On alloys and other crystals with few anions or none in our tests, it missed measured formation enthalpies by 0.05 eV per atom and volumes by 1.5% on average. Its competing phases and elements may have used one too. Put on one zero, their energies agreed within 0.13 meV per atom in nine of ten, but about one magnetic run in fifty ended in another state."}, "notes": ["A learned potential took the relaxation's first steps, and DFT finished it. No distortion of lower symmetry was looked for, except any that an order of spins or orbitals brings, so the crystal may be unstable against one.", "The hull is built from a list of measured and predicted phases of these elements, in the same method. Most of those were relaxed by a learned potential and then loosely by DFT, which in a few left the potential's cell as it was.", "The states at the Fermi level are averaged over about 0.1 eV.", "A label such as Ga1 counts that element's sites, in the structure's order.", "The formation energy is relative to bcc Rb and α-Ga.", "Our list of phases has no other structure of this formula, so none was compared."], "structure": {"cell": {"a": 6.628, "c": 28.36}, "sites": [["Rb", "6c", 0, 0, 0.1952], ["Ga", "6c", 0, 0, 0.4554], ["Ga", "18h", 0.1329, 0.8671, 0.6851], ["Ga", "18h", 0.1392, 0.8608, 0.0767]], "relaxed_in": "r²SCAN", "before_relaxation": {"source": "a measured one from the Crystallography Open Database", "space_group": "R-3m", "cell": {"a": 6.602, "c": 28.566}, "sites": [["Rb", "6c", 0, 0, 0.1947], ["Ga", "6c", 0, 0, 0.456], ["Ga", "18h", 0.1321, 0.8679, 0.6853], ["Ga", "18h", 0.1396, 0.8604, 0.0773]]}}, "values": {"formation_energy_eV_per_atom": -0.15, "energy_above_hull_meV_per_atom": 0, "cohesive_energy_eV_per_atom": 2.73, "band_gap_eV": 0.0, "states_at_fermi_level_per_eV_per_atom": 0.2, "unenhanced_sommerfeld_coefficient_mJ_per_K2_per_mol_of_atoms": 0.47, "density_g_per_cm3": 5.3, "volume_Å3_per_atom": 22.48, "magnetic_order": "none", "dimensions_of_bonding": 3, "is_polar": false, "nearest_neighbours_Å": {"Ga–Ga": 2.53, "Rb–Ga": 3.72}, "neighbours": {"Rb": "15 Ga (6 at 3.72, 6 at 3.76 and 3 at 3.85 Å) and 3 Rb at 4.15 Å", "Ga1": "4 Ga (1 at 2.53 and 3 at 2.57 Å) and 3 Rb at 3.85 Å", "Ga2": "7 Ga at 2.53 to 2.79 Å and 1 Rb at 3.72 Å [2 more Ga at 3.66 Å]", "Ga3": "6 Ga at 2.57 to 2.79 Å and 3 Rb (1 at 3.72 and 2 at 3.76 Å)"}, "lowest_mixture_of_other_formulas": [{"formula": "RbGa3", "space_group": "I-4m2", "share_of_atoms": 0.5, "formation_energy_eV_per_atom": -0.226, "structure_is_from": "the Materials Project"}, {"formula": "Ga", "share_of_atoms": 0.5}], "energy_above_that_mixture_meV_per_atom": -37}, "measured": ["Measured at an unlisted temperature: a = 6.602 Å and c = 28.566 Å (Acta Crystallographica B 39, 280, 1983; COD 2106106). The relaxed volume is 0.1% larger. In the measured cell, the relaxed fractional coordinates put every atom within 0.02 Å of its measured place.", "Measured: volume 22.46 Å³/atom (diffraction)."], "notes_on_the_results": {"notes": ["The relaxed crystal is itself among the listed phases, one from the Materials Project, and the Materials Project or the COD lists a sample in its space group.", "No moments survive from a start with parallel spins.", "Its electrons could fill whole bands, but these overlap the next by at least 0.78 eV."]}, "run_times": {"relaxation_and_ground_state": ["r²SCAN single point, 2 runs (16 atoms): 12 s (108 k-points, light settings) and 17 s (36 k-points, spin-polarised) on 4 vCPUs (AMD EPYC).", "r²SCAN single point, 2 runs (16 atoms): 8 s (108 k-points, spin-polarised, light settings) and 11 s (256 k-points) on 16 vCPUs (AMD EPYC).", "r²SCAN relaxation, 2 runs (16 atoms, 5 steps): 13 s (108 k-points) and 17 s (256 k-points) on 16 vCPUs (AMD EPYC).", "r²SCAN single point with band energies (16 atoms, 196 k-points, bands at 90 k-points): 17 s on 16 vCPUs (AMD EPYC).", "Together these used 20 vCPU-minutes."]}}